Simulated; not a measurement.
{"formula": "Li2In2SiSe6", "space_group": "Cc", "property": "point defect", "of": {"defect": "Se vacancy", "site": ["Se", "4a", 0.1979, 0.2638, 0.0627]}, "method": {"name": "r²SCAN+rVV10 supercell at one k-point, searched from several starting structures in PBEsol, corrected for its size, and set against HSE06's band edges", "program": "VASP 6.6.1, with our DFT code for the band edges and the permittivity, and pydefect 0.10.1 for the correction", "known_error": "Seven anion vacancies' levels were 0.6 eV from measured ones on average; formation energies were 0.5 eV off for Schottky and Frenkel pairs, nearly all in halides, and a like calculation of neutral oxygen vacancies was 0.8 eV off."}, "notes": ["The remaining notes are on the crystal's structure and ground state.", "The gap in r²SCAN+rVV10 is typically 20 to 30% too narrow, by our tests."], "caution": "Some of these results are doubtful; see the notes after them.", "values": {"host_band_gap_eV": 2.46, "stable_charges": [2, 0], "further_charges_may_be_stable": true, "transition_levels": [{"charges": "+2/0", "above_valence_band_eV": 0.8, "below_conduction_band_eV": 1.65}], "formation_energy_with_fermi_level_at_valence_band_top_eV": {"+2": -0.42, "+1": 0.91, "0": 1.19}, "formation_energy_with_fermi_level_in_mid_gap_eV": 1.19, "growth_for_these_energies": {"favours_the_defect": "most", "chemical_potentials_from_elements_at_0_K_eV": {"Se": -0.81}, "in_equilibrium_with": ["elemental Si", "solid LiInSe₂ from the Materials Project"]}, "opposite_growth": {"chemical_potentials_from_elements_at_0_K_eV": {"Se": 0.0}, "in_equilibrium_with": ["elemental Se"], "adds_to_formation_energy_eV": 0.81}}, "structure": {"cell": {"a": 12.67, "b": 7.368, "c": 12.614, "beta": 109.92}, "sites": [["Li", "4a", 0, 0.1016, 0], ["Li", "4a", 0.2102, 0.3007, 0.6654], ["In", "4a", 0.0222, 0.4035, 0.3127], ["In", "4a", 0.3441, 0.0674, 0.0095], ["Si", "4a", 0.2749, 0.2328, 0.2516], ["Se", "4a", 0.0178, 0.2544, 0.4978], ["Se", "4a", 0.1979, 0.2638, 0.0627], ["Se", "4a", 0.2044, 0.0191, 0.8029], ["Se", "4a", 0.2305, 0.4795, 0.335], ["Se", "4a", 0.3959, 0.2364, 0.6222], ["Se", "4a", 0.4635, 0.2485, 0.3021]], "relaxed_in": "r²SCAN+rVV10", "starting_structure": "a measured one from the Crystallography Open Database"}, "ground_state": {"method": "r²SCAN+rVV10", "program": "our DFT code", "energy_above_hull_meV_per_atom": 0, "magnetic_order": "none"}, "notes_on_the_results": {"notes": ["Charges from +2 to 0 were calculated, in a supercell of 66 atoms whose images lie 12.6 Å apart. There, at one mean-value k-point, away from Γ, VASP relaxed nine defect structures with PBEsol, and then, with r²SCAN+rVV10, the best at each charge that the defect held. A relaxation stops, often at its first step in the second functional, once it is predicted to gain under 4 meV more in the first or 8 meV in the second, and that gain is counted. One that runs out of steps may have up to 50 meV left. The size correction (after Kumagai and Oba) uses a static permittivity of 8.8 to 10.7 by axis. Of three sites it is on the one that is lowest at a charge of +2, by 0.10 and 0.12 eV in PBEsol. Its other charges were started only there, and on another site its levels may differ. Of the six sites that Se has, only three were calculated.", "Aligned by the mean electrostatic potential, HSE06's valence-band top lies 0.32 eV below r²SCAN+rVV10's, and its conduction-band bottom 0.20 eV above r²SCAN+rVV10's, whose gap is 1.94 eV with the supercell's settings. Unless it is said below, a deep level stays put while those edges move, so its depth changes by that edge's shift.", "The level (+2/0) takes more than one electron at once (negative U), and there the charge +1 lies 0.52 eV higher.", "At a charge of +2, one In atom nearby moves 1.0 Å away from the site, and then has 4 Se at 2.57 to 2.82 Å. At a charge of 0, its nearest Si (at first 2.26 Å away) moves about 0.3 Å inwards, its nearest In (at first 2.61 Å away) moves about 0.4 Å inwards, and its nearest Li (at first 2.64 Å away) moves about 0.8 Å outwards.", "No run was made at a negative charge, since the search stops where PBEsol shows no level of the defect's own for more electrons, so such a state isn't ruled out.", "With the Fermi level less than 0.21 eV above the valence-band top its energy is below zero, so it would form until it had pushed the Fermi level back.", "Only the nearest neighbours are listed, so longer bonds may be left out. HSE06 often makes so wide a gap too narrow, by a few tenths of an eV or, in the widest, by over 2 eV, so levels may lie further from one edge or both than is given, and one just inside the true gap may be missed. The edges' error also passes into the formation energies of charged states, and of those with a shallow or localised carrier."]}, "run_times": {"this_property": ["Our DFT code, r²SCAN single point (22 atoms, 24 k-points): 23 s on 4 vCPUs (AMD EPYC).", "Our DFT code, r²SCAN single point (22 atoms, 75 k-points): 15 s on 16 vCPUs (AMD EPYC).", "Our DFT code, r²SCAN single point with band energies (22 atoms, 24 k-points, bands at 54 k-points): 36 s on 16 vCPUs (Intel Xeon).", "Our DFT code, r²SCAN single point with band energies (22 atoms, 24 k-points, bands at 5 k-points): 22 s on 4 vCPUs (AMD EPYC).", "Our DFT code, HSE06 single point (22 atoms, 24 k-points): 2.8 min on 32 vCPUs (Intel Xeon).", "Our DFT code, r²SCAN single point with band energies (22 atoms, 32 k-points, bands at 4 k-points): 57 s on 4 vCPUs (Intel Xeon).", "Our DFT code, r²SCAN DFPT Γ-point phonons, permittivity and Born charges with their ground state (22 atoms, 30 k-points, further k-points of its own for the field's response): 7.0 min on 16 vCPUs (Intel Xeon).", "pydefect, finite-size charge corrections, 8 runs: 2 s each on 4 vCPUs (Intel Xeon), summing to 16 s.", "Its runs, timed or not, include those on the perfect crystal, and any on an element, but not those behind its hull of competing phases."]}}